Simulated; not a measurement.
{"formula": "Sr2GaTaO6", "space_group": "I4/m", "property": "surface energy and band edges", "of": {"face": "(1 0 1)", "termination": "half a plane of Ga, with O at 1.01 Å beneath it as cut"}, "method": {"name": "r²SCAN on a slab, with HSE06 for the band edges that are marked so", "program": "dft", "known_error": "In our tests on ten faces, ionisation energies were on average 0.4 eV off in HSE06 and 0.8 in r²SCAN, and up to 1.1 and 1.7 too low (MgO), and seven faces' affinities 0.3 and 0.4 eV off on average, and up to 0.9 and 1.2; the surface energy is untested."}, "notes": ["The band edges are the crystal's own, and leave out the face's states in the gap.", "The cut leaves half of one plane on each side, and a face that ends in a whole plane can have very different values.", "The cut breaks 22.3 Sr–O (2.64 to 2.95 Å) and 11.1 Ga–O (1.98 Å) bonds per nm², for the two new faces together.", "The slab is bare and stoichiometric. A learned potential (PET-OMat) chose its cut and starting positions, from which r²SCAN relaxed it, with its middle held. A reconstruction may have been missed.", "The remaining notes are on the crystal's structure and ground state.", "In a wide-gap oxide of Ti, V, Nb, Ta, Mo or W, the gap in r²SCAN is typically 0 to 15% below the measured edge of absorption, by our tests.", "With spin–orbit coupling a gap in r²SCAN is usually too narrow, so it needn't be nearer the real one than the gap without."], "values": {"surface_energy_J_per_m2": 1.57, "ionisation_energy_eV": 5.06, "electron_affinity_eV": 0.45, "ionisation_energy_hse06_eV": 5.72, "electron_affinity_hse06_eV": 0.02, "gap_at_face_eV": 2.98, "filled_surface_states_above_valence_top_eV": 0.21, "empty_surface_states_below_conduction_bottom_eV": 1.42, "tensile_surface_stress_averaged_over_directions_N_per_m": -1.8, "outer_atoms_move_out_from_slab_middle_A": {"Ga": -0.65}}, "structure": {"cell": {"a": 5.561, "c": 7.927}, "sites": [["Sr", "4d", 0, 0.5, 0.25], ["Ga", "2a", 0, 0, 0], ["Ta", "2b", 0, 0, 0.5], ["O", "4e", 0, 0, 0.2503], ["O", "8h", 0.2222, 0.2777, 0]], "relaxed_in": "r²SCAN", "starting_structure": "a measured one from the Crystallography Open Database", "slab": {"atoms": 100, "thickness_A": 22.8, "surface_cell": {"a": 5.58, "b": 9.65, "gamma": 90.3}}}, "ground_state": {"method": "r²SCAN", "program": "dft", "energy_above_hull_meV_per_atom": 0, "magnetic_order": "none"}, "notes_on_the_results": {"notes": ["The values leave out spin–orbit coupling, which takes the crystal's gap from 4.61 to 4.50 eV, and can move both band edges."]}, "run_times": {"this_property": ["The learned potential PET-OMat, first guess at the structure, which DFT may not use (10 atoms): 9 s on 4 vCPUs (Intel Xeon).", "The learned potential PET-OMat, screening and relaxations of candidate slabs, 4 runs (at most 128 atoms): from 48 s (1 face) to 8.0 min (12 faces) on 16 vCPUs, summing to 13 min.", "r²SCAN single point, 7 runs: from 11 s (10 atoms, 112 k-points) to 52 s (50 atoms, 16 k-points, cell with vacuum) on 4 vCPUs, summing to 3.4 min.", "r²SCAN single point, 5 runs (cell with vacuum): from 20 s (50 atoms, 16 k-points) to 70 s (100 atoms, 12 k-points) on 16 vCPUs (Intel Xeon), summing to 3.0 min.", "r²SCAN relaxation in a fixed cell, 5 runs (cell with vacuum): from 15 s (60 atoms, 6 k-points, 7 steps) to 1.7 min (100 atoms, 6 k-points, 9 steps) on 16 vCPUs, summing to 3.4 min.", "r²SCAN single point with band energies, 3 runs (cell with vacuum): from 85 s (50 atoms, 16 k-points, bands at 20 k-points) to 2.2 min (100 atoms, 12 k-points, bands at 22 k-points) on 16 vCPUs (Intel Xeon), summing to 5.2 min.", "r²SCAN single point with band energies (10 atoms, 4×4×4 k-mesh, bands at 1 k-point): 4 s on 4 vCPUs (AMD EPYC 9R45).", "HSE06 single point with band energies (10 atoms, 4×4×4 k-mesh, bands at 3 k-points): 20 s on 16 vCPUs (Intel Xeon).", "HSE06 single point, 3 runs (cell with vacuum): from 29 s (30 atoms, 9 k-points) to 4.0 min (60 atoms, 6 k-points) on 16 vCPUs (Intel Xeon), summing to 5.1 min.", "r²SCAN single point, 2 runs: 5 s (10 atoms, 112 k-points) and 46 s (30 atoms, 16 k-points, cell with vacuum) on 4 vCPUs (Intel Xeon).", "r²SCAN relaxation in a fixed cell (30 atoms, 9 k-points, cell with vacuum, 5 steps): 35 s on 4 vCPUs (Intel Xeon 6975P-C).", "Together these used 8.5 vCPU-hours.", "These runs were for 3 cuts of its faces together."]}}